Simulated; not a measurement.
{"material": "amorphous Ta₇₄Si₂₆ oxide", "nominal_atomic_percent": {"O": 70.33, "Si": 7.72, "Ta": 21.96}, "how_its_cells_were_made": "The learned potential PET-MAD-S 1.6 cooled 6 melts of about 100 atoms (starting temperature 4300 to 4500 K) at 95 to 99 K/ps, with its pressure corrected to DFT's, to 45% of their starting temperature, and then to 300 K in a few ps. VASP, in r²SCAN+rVV10 without spin, then relaxed each glass's atoms and volume at 0 K. Springs kept the hot anions from pairing. So fast a quench leaves more disorder than a real glass has, and the composition may really crystallise or unmix.", "cell": "Number 3 of 6. One cell's values scatter about the glass's.", "atoms_in_the_cell": {"O": 69, "Si": 7, "Ta": 22}, "structure": {"method": "A learned potential's quench, last relaxed in r²SCAN+rVV10 by our DFT code.", "cubic_cell_side_angstrom": 11.461, "positions_angstrom": {"O": [[3.31, 3.88, 4.59], [5.02, 5.62, 5.19], [3.71, 11.26, 11.36], [5.51, 0.83, 9.88], [9.73, 2.69, 5.04], [9.0, 4.14, 9.08], [3.47, 2.74, 10.83], [8.11, 3.57, 2.65], [1.69, 9.79, 8.52], [0.76, 0.74, 1.04], [6.2, 10.73, 0.57], [4.73, 6.29, 0.32], [3.19, 7.91, 10.39], [10.35, 0.31, 9.63], [8.38, 8.26, 0.75], [8.17, 4.25, 0.08], [2.69, 10.53, 2.16], [1.32, 7.43, 8.21], [5.37, 10.69, 6.55], [8.11, 11.16, 7.95], [10.49, 7.29, 1.94], [5.01, 10.5, 3.54], [3.83, 5.01, 9.6], [3.32, 8.63, 6.78], [10.67, 2.32, 7.65], [1.83, 1.98, 6.5], [10.82, 4.76, 1.48], [5.17, 3.81, 1.14], [5.81, 8.27, 10.41], [1.54, 9.79, 11.21], [8.54, 8.45, 8.81], [7.99, 10.06, 2.54], [0.84, 8.93, 5.97], [7.21, 1.73, 5.98], [5.37, 8.29, 5.38], [7.41, 1.7, 0.7], [6.39, 4.54, 9.52], [0.48, 4.08, 5.63], [10.03, 9.67, 6.99], [0.66, 10.26, 3.56], [7.13, 4.19, 5.55], [7.99, 6.42, 10.21], [7.88, 10.58, 5.11], [11.22, 0.25, 5.86], [3.53, 0.91, 8.13], [4.48, 8.79, 1.15], [1.27, 5.71, 3.25], [10.08, 1.88, 2.07], [4.95, 1.16, 1.91], [8.07, 1.65, 9.58], [4.43, 1.93, 5.89], [1.51, 8.07, 2.06], [10.55, 10.28, 1.2], [8.15, 10.29, 10.36], [7.54, 1.16, 3.41], [0.6, 6.98, 11.11], [4.92, 3.97, 7.39], [2.2, 5.14, 0.77], [9.93, 8.82, 4.03], [5.86, 2.99, 3.81], [2.6, 6.27, 5.98], [2.98, 11.22, 5.7], [10.95, 9.35, 9.91], [5.22, 6.49, 7.94], [10.38, 2.73, 11.03], [2.88, 8.86, 4.15], [9.86, 11.37, 3.78], [1.55, 0.78, 10.01], [0.68, 1.8, 3.92]], "Si": [[1.77, 8.73, 7.31], [3.2, 1.13, 6.56], [8.24, 11.19, 3.62], [5.12, 4.99, 8.63], [1.92, 9.36, 2.95], [4.51, 7.82, 11.33], [7.9, 4.82, 10.06]], "Ta": [[1.38, 8.29, 9.96], [0.64, 6.41, 1.51], [4.21, 9.87, 5.1], [3.47, 1.08, 10.03], [1.87, 4.99, 4.84], [4.51, 10.68, 1.57], [3.78, 4.62, 0.02], [0.34, 11.16, 10.94], [9.55, 3.49, 1.2], [7.03, 11.45, 6.51], [4.42, 6.98, 6.3], [0.03, 2.15, 5.92], [10.87, 9.93, 5.28], [11.39, 0.66, 2.72], [5.12, 3.69, 5.48], [9.55, 10.04, 8.77], [7.66, 8.24, 10.5], [6.18, 2.5, 1.99], [9.58, 8.98, 2.08], [9.73, 2.36, 9.32], [7.04, 0.41, 10.8], [7.98, 2.9, 4.53]]}}, "density": {"method": "The volume that VASP's r²SCAN+rVV10 gave after the learned potential's quench.", "known_error": "It was 4% from the measured density (root mean square) in 45 oxide glasses and dense films.", "g_per_cm3": 5.82}, "thermal_conductivity": {"method": "Calculated by the harmonic theory of Allen and Feldman, in r²SCAN+rVV10 without spin, by our plane-wave PAW DFT code. That relaxed the cell's atoms again at its volume, to 0.003 eV/Å, and found its force constants by perturbation theory, at 500 eV and Γ. They were interpolated to 4×4×4 wavevectors, with the long-ranged forces of the Born charges. A mode's diffusivity sums its couplings to the others by the heat flux, and we gave that sum's delta function a Gaussian's standard deviation of 1.2 meV, which is four spacings of the lower half of the modes. The modes have Bose–Einstein statistics, and the structure is frozen at every temperature. Anharmonicity, the long free paths of sound waves, any electrons' heat and a film's interfaces are left out.", "known_error": "It usually reads low, and it failed its check on films. For about 55 bulk oxide glasses at room temperature, it gave a median 0.8 of the measured value, and 0.65 to 1.1 for eight in ten. About a quarter of those were measured as diffusivities, which we multiplied by our own heat capacities. For 19 oxide and nitride films the median was 0.8 too, but that range was 0.5 to 1.6, and it predicted the changes between one laboratory's films no better than assuming none. In–Zn and In–Ga–Zn oxides read 0.45 to 0.75, and no oxide of Hf or Zr could be checked. Other temperatures are nearly unchecked, and the cold values can be much lower still, as Si₃N₄'s was at 100 K.", "at_300_k_w_per_m_k": 0.583, "along_x_y_and_z_at_300_k_w_per_m_k": [0.546, 0.557, 0.646], "by_temperature_w_per_m_k": {"100 K": 0.32, "150 K": 0.42, "200 K": 0.489, "250 K": 0.542, "300 K": 0.583, "400 K": 0.64, "500 K": 0.676, "600 K": 0.699}}, "dielectric_response": {"method": "Perturbation theory in r²SCAN+rVV10 by our DFT code, on a shifted 2×2×2 mesh, with the ions' part from the harmonic modes at Γ. One soft mode can dominate that part in a cell.", "known_error": "These weren't themselves checked against measurements. In 356 oxide cells both constants were a median 2% above those of a method in VASP, whose static constant erred by about 25% against measured oxides. That one was 1.6 to 1.8 times too high for five of nine films with much La or Zr, and only 0.4 to 0.6 of the four highest measured constants, those of Nb₂O₅, SrTa₂O₆, LaLuO₃ and a bismuth borate.", "electronic_dielectric_constant": 3.49, "static_dielectric_constant": 11.9, "mean_born_charges_e": {"O": -2.28, "Si": 3.91, "Ta": 5.91}}, "run_times": ["r²SCAN+rVV10 relaxation, perturbation theory with a field and Allen–Feldman sums in our DFT code (98 atoms): 609 s on 16 vCPUs (AMD EPYC)."]}